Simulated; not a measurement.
{"formula": "Cs2LaCeSe4", "space_group": "P-3m1", "property": "relaxed structure and formation energy", "method": {"name": "r²SCAN+rVV10", "program": "dft"}, "notes": ["A learned potential took the relaxation's first steps, and DFT finished it. No distortion of lower symmetry was looked for, except any that an order of spins or orbitals brings, so the crystal may be unstable against one.", "The hull is built from a list of measured and predicted phases of these elements, in the same method. Most of those were relaxed by a learned potential and then loosely by DFT, which in a few left the potential's cell as it was.", "A label such as Se1 counts that element's sites, in the structure's order.", "The formation energy is relative to bcc Cs, double hcp La, fcc Ce and trigonal Se.", "Our list of phases has no other structure of this formula, so none was compared.", "r²SCAN leaves the 4f electron of trivalent Ce at the Fermi level, which can make an insulator a metal. A partly filled 4f shell has several states in r²SCAN, and a calculation can end in one that is up to 0.1 eV per atom above the lowest.", "Its gap is called direct or indirect in the zone of the magnetic cell, which is twice as large as the crystal's primitive cell and folds its bands.", "r²SCAN+rVV10 can choose the wrong magnetic order, or give one to a crystal that really has none.", "The moment on Ce is the spin alone, without the orbital moment, which opposes the spin and is usually larger."], "caution": "Some of these results are doubtful; see the notes after them.", "values": {"formation_energy_eV_per_atom": -2.061, "energy_above_hull_meV_per_atom": 0, "cohesive_energy_eV_per_atom": 4.68, "band_gap_eV": 0.96, "gap_is_direct": true, "least_direct_gap_eV": 0.96, "density_g_per_cm3": 5.07, "volume_Å3_per_atom": 35.25, "magnetic_order": "antiferromagnetic", "kind_of_order_is_decided_in_this_method": false, "net_moment_μB_per_formula_unit": 0.0, "dimensions_of_bonding": 3, "is_polar": false, "nearest_neighbours_Å": {"Ce–Se": 3.01, "La–Se": 3.03, "Cs–Se": 3.61}, "neighbours": {"Cs": "6 Se at 3.61 Å [CsSe₆ trigonal prism]", "La": "6 Se at 3.03 Å [LaSe₆ octahedron, angles 86 to 94°]", "Ce": "6 Se at 3.01 Å [CeSe₆ octahedron, angles 85 to 95°]", "Se1": "3 Ce at 3.01 Å and 3 Cs at 3.61 Å", "Se2": "3 La at 3.03 Å and 3 Cs at 3.61 Å"}, "lowest_mixture_of_other_formulas": [{"formula": "CsCeSe2", "space_group": "R-3m", "share_of_atoms": 0.5, "formation_energy_eV_per_atom": -2.023, "structure_is_by_analogy": true}, {"formula": "CsLaSe2", "space_group": "R-3m", "share_of_atoms": 0.5, "formation_energy_eV_per_atom": -2.095, "structure_is_by_analogy": true}], "energy_above_that_mixture_meV_per_atom": -1}, "structure": {"cell": {"a": 4.427, "c": 16.613}, "sites": [["Cs", "2d", "1/3", "2/3", 0.2511], ["La", "1a", 0, 0, 0], ["Ce", "1b", 0, 0, 0.5], ["Se", "2d", "1/3", "2/3", 0.5953], ["Se", "2d", "1/3", "2/3", 0.9024]], "relaxed_in": "r²SCAN+rVV10", "before_relaxation": {"source": "a calculated one from the Open Quantum Materials Database", "space_group": "P-3m1", "cell": {"a": 4.473, "c": 16.757}, "sites": [["Cs", "2d", "1/3", "2/3", 0.2499], ["La", "1a", 0, 0, 0], ["Ce", "1b", 0, 0, 0.5], ["Se", "2d", "1/3", "2/3", 0.5966], ["Se", "2d", "1/3", "2/3", 0.9038]]}}, "notes_on_the_results": {"notes": ["The lowest orders that were compared lie within 1 meV per magnetic atom of each other, so in this method the crystal would order only below about 10 K, if at all, unless other pairs of spins couple more strongly.", "Through its 6 Se, La shares edges with 6 La. Through its 6 Se, Ce shares edges with 6 Ce. That count leaves out Cs.", "The magnetic order is undecided, since the lowest states are too close to rank with confidence.", "Beside the open 4f shell of trivalent Ce, the gap in r²SCAN+rVV10 usually opens at the 4f levels, and one of this size was typically a third of HSE06's in our tests."], "on_the_method": {"known_error": "On compounds with a large volume per atom in our tests, it missed measured formation enthalpies by 0.06 eV per atom and volumes by 1.7% on average. Its competing phases and elements may have used any of our builds. Put on one zero, their energies agreed within 0.13 meV per atom in nine of ten, but about one magnetic run in fifty ended in another state."}}, "run_times": {"relaxation_and_ground_state": ["The learned potential PET-MAD, first guess at the structure, which DFT may not use (8 atoms): 12 s on 4 vCPUs (AMD EPYC).", "r²SCAN+rVV10 single point, 3 runs (spin-polarised): from 26 s (8 atoms, 72 k-points, light settings) to 44 s (8 atoms, 36 k-points) on 4 vCPUs, summing to 1.9 min.", "r²SCAN+rVV10 single point, 3 runs (spin-polarised): from 17 s (16 atoms, 36 k-points, light settings) to 24 s (8 atoms, 288 k-points) on 16 vCPUs, summing to 59 s.", "r²SCAN+rVV10 relaxation, 4 runs (spin-polarised): from 30 s (8 atoms, 225 k-points, 2 steps) to 2.1 min (16 atoms, 150 k-points, 2 steps) on 16 vCPUs (AMD EPYC), summing to 4.2 min.", "r²SCAN+rVV10 single point (8 atoms, 72 k-points, light settings): 9 s on 4 vCPUs (Intel Xeon).", "r²SCAN+rVV10 single point with band energies, 2 runs (16 atoms, 150 k-points, spin-polarised): 66 s (bands at 16 k-points) and 87 s (bands at 64 k-points) on 16 vCPUs (AMD EPYC).", "Together these used 2.2 vCPU-hours."]}}